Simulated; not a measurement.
{"formula": "SrMgCr2O8", "space_group": "P-3m1", "property": "Bader charges", "method": {"name": "r²SCAN, with Bader's analysis of the density", "program": "our DFT code", "known_error": "In our tests on over 100 crystals, our DFT code's and VASP's mean charges of an element differed by 0.01 e in the median, and by about 0.3 e at most, in perchlorates, where our DFT code's match a calculation with all the electrons."}, "notes": ["Sites are numbered by element in the order of the structure's list, and are given only where an element's atoms differ by 0.05 e or more.", "A Bader charge is not an oxidation state: in a salt it's usually smaller, and in an alloy it also counts how the atoms share the space.", "Our own script averages the atoms' charges, and gives any maximum of the density on a bond between two like atoms of a non-metal or metalloid to those atoms.", "The remaining notes are on the crystal's structure and ground state.", "In a chromate or an alkali metal's vanadate, the gap in r²SCAN can be too wide, as four were by 15 to 23% in our tests."], "values": {"mean_charges_e": {"Sr": 1.71, "Mg": 1.78, "Cr": 2.21, "O": -0.99}, "charges_of_unlike_sites_e": {"O1": -0.89, "O2": -1.02}, "mean_basin_volumes_Å3": {"Sr": 17.1, "Mg": 4.6, "Cr": 7.1, "O": 16.7}}, "structure": {"cell": {"a": 5.418, "c": 6.842}, "sites": [["Sr", "1a", 0, 0, 0], ["Mg", "1b", 0, 0, 0.5], ["Cr", "2d", "1/3", "2/3", 0.2312], ["O", "2d", "1/3", "2/3", 0.9947], ["O", "6i", 0.1671, 0.8329, 0.3063]], "relaxed_in": "r²SCAN", "starting_structure": "a calculated one from the Alexandria database"}, "ground_state": {"method": "r²SCAN", "program": "our DFT code", "energy_above_hull_meV_per_atom": 22, "magnetic_order": "none"}, "notes_on_the_results": {"notes": ["The basins leave out 3% of the cell, where the density is under 0.001 electrons per bohr³."]}, "run_times": {"this_property": ["Our DFT code, r²SCAN single point with Bader charges (12 atoms, 288 k-points): 13 s on 4 vCPUs (AMD EPYC)."]}}